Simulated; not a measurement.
{"formula": "Sr3Al2Ge4", "space_group": "C2/m", "property": "plasma frequency and Fermi velocity", "method": {"name": "r²SCAN", "program": "The DFT code and BoltzTraP2 26.3.1", "known_error": "In our tests on 28 metals, its plasma frequencies missed the measured ones by 13% in the median and were mostly too high, most of all in the magnets Fe and FeSn, at 1.7 and 2.6 times the measured."}, "caution": "Some of these results are doubtful; see the notes after them.", "values": {"plasma_frequency_eV": null, "rms_fermi_velocity_1e5_m_per_s": null, "resistivity_times_mean_free_path_1e-16_ohm_m2": null}, "structure": {"cell": {"a": 12.733, "b": 4.176, "c": 8.881, "beta": 110.51}, "sites": [["Sr", "2a", 0, 0, 0], ["Sr", "4i", 0.395, 0, 0.3138], ["Al", "4i", 0.2946, 0, 0.649], ["Ge", "4i", 0.1077, 0, 0.3912], ["Ge", "4i", 0.2882, 0, 0.9444]], "relaxed_in": "r²SCAN", "starting_structure": "a calculated one from the Materials Project"}, "ground_state": {"method": "r²SCAN", "program": "dft", "energy_above_hull_meV_per_atom": 0, "magnetic_order": "none"}, "notes_on_the_results": {"notes": ["BoltzTraP2 interpolated the bands from 2018 irreducible k-points. The sums over the Fermi surface are at 300 K, without spin–orbit coupling. The plasma frequency is Drude's, unscreened. All electrons are taken to have one mean free path λ, which isn't calculated. Correlations that make electrons heavier are left out. The figures below failed a check, so they are only a guide, and aren't given as values.", "The plasma frequency is 0.53 eV along b, 0.44 at 24° from a and 0.30 at 24° from the normal to the ab plane, with a root mean square of 0.43. The root-mean-square velocity is 3.27 × 10⁵ m/s.", "The resistivity times λ is 661 × 10⁻¹⁶ Ω m² along b, 884 at 20° from a and 1500 at 20° from the normal to the ab plane, with a harmonic mean of 912. A product of over 999 isn't given as a value, since it is only rough, and the k-mesh's noise can make it far too low.", "With under 0.02 states per eV and atom at the Fermi level the sums are unsure, since the k-meshes may miss or misjudge such small pockets of carriers.", "These figures aren't settled: between the two densest k-meshes that were used, the lowest, the middle and the highest plasma frequency differ by 0.03, 0.05 and 0.08 eV, and their root mean square by 12%.", "These figures fail our check of the slopes at some points, where the interpolated ones are about 10% too shallow.", "The remaining notes are on the crystal's structure and ground state.", "The ground state's bands, in r²SCAN, touch or overlap only slightly, and that functional can close a real gap."]}, "run_times": {"this_property": ["r²SCAN single point with band energies, 7 runs (9 atoms, 108 k-points): from 6 s (bands at 109 k-points) to 1.8 min (bands at 2,018 k-points) on 16 vCPUs (AMD EPYC), summing to 3.2 min.", "BoltzTraP2, band interpolation and Boltzmann transport, 4 runs (9 atoms, 3 bands): from 1 s (109 irreducible k-points) to 10 s (2,018 irreducible k-points) on 4 vCPUs (AMD EPYC), summing to 15 s.", "Together these used 52 vCPU-minutes."]}}